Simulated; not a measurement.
{"formula": "NaAlH4", "space_group": "I4_1/a", "property": "surface energy and band edges", "of": {"face": "(0 0 1)", "termination": "2 H, with NaAl at 0.89 Å beneath it as cut"}, "method": {"name": "r²SCAN on a slab, with HSE06 for the band edges that are marked so", "program": "dft", "known_error": "In our tests on ten faces, ionisation energies were on average 0.4 eV off in HSE06 and 0.8 in r²SCAN, and up to 1.1 and 1.7 too low (MgO), and seven faces' affinities 0.3 and 0.4 eV off on average, and up to 0.9 and 1.2; the surface energy is untested."}, "notes": ["The cut breaks 16.3 Na–H (2.39 Å) bonds per nm², for the two new faces together.", "The slab is bare and stoichiometric. A learned potential (PET-OMat) chose its cut and starting positions, from which r²SCAN relaxed it, with its middle held. A reconstruction may have been missed.", "The remaining notes are on the crystal's structure and ground state.", "The gap in r²SCAN is typically 20 to 30% too narrow, by our tests."], "caution": "The crystal's structure or ground state is in some doubt; see the notes after the results.", "values": {"surface_energy_J_per_m2": 0.2, "ionisation_energy_eV": 6.76, "electron_affinity_eV": 1.55, "ionisation_energy_hse06_eV": 7.2, "electron_affinity_hse06_eV": 1.39, "gap_at_face_eV": 5.21, "tensile_surface_stress_averaged_over_directions_N_per_m": 0.4, "outer_atoms_move_out_from_slab_middle_A": {"H": 0.04}}, "structure": {"origin_choice": 2, "cell": {"a": 4.957, "c": 11.052}, "sites": [["Na", "4a", 0, 0.25, 0.125], ["Al", "4b", 0, 0.25, 0.625], ["H", "16f", 0.1403, 0.013, 0.7055]], "relaxed_in": "r²SCAN", "starting_structure": "a measured one from the Crystallography Open Database", "slab": {"atoms": 36, "thickness_A": 16.6, "surface_cell": {"a": 4.96, "b": 4.96, "gamma": 90.0}}}, "ground_state": {"method": "r²SCAN", "program": "dft", "energy_above_hull_meV_per_atom": 0, "magnetic_order": "none"}, "notes_on_the_results": {"notes": ["The remaining notes are on the crystal's structure and ground state.", "Its volume ends 5% smaller than in the measured structure from which it began, which is beyond the usual error.", "Only estimates put some other structures of this formula higher, so one may still be lower. They rest partly on a stored DFT result in the DFT code's r²SCAN, and partly on structures that a learned potential relaxed, and DFT didn't."]}, "run_times": {"this_property": ["The learned potential PET-OMat, first guess at the structure, which DFT may not use (12 atoms): 9 s on 4 vCPUs (Intel Xeon).", "The learned potential PET-OMat, screening and relaxations of candidate slabs, 3 runs (at most 128 atoms): from 2.2 min (1 face) to 10 min (13 faces) on 16 vCPUs (AMD EPYC), summing to 15 min.", "r²SCAN relaxation in a fixed cell, 2 runs (cell with vacuum, 4 steps): 12 s (24 atoms, 16 k-points) and 12 s (36 atoms, 12 k-points) on 4 vCPUs (AMD EPYC).", "r²SCAN relaxation in a fixed cell (48 atoms, 9 k-points, cell with vacuum, 4 steps): 10 s on 16 vCPUs (Intel Xeon).", "r²SCAN single point, 4 runs: from 4 s (12 atoms, 5×5×5 k-mesh) to 9 s (12 atoms, 120 k-points) on 4 vCPUs, summing to 28 s.", "r²SCAN single point, 2 runs (cell with vacuum): 6 s (48 atoms, 12 k-points) and 8 s (36 atoms, 20 k-points) on 16 vCPUs (AMD EPYC).", "r²SCAN relaxation in a fixed cell, 5 runs (cell with vacuum): from 8 s (36 atoms, 16 k-points, 2 steps) to 26 s (72 atoms, 9 k-points, 5 steps) on 16 vCPUs (AMD EPYC), summing to 71 s.", "r²SCAN single point, 5 runs (cell with vacuum): from 8 s (36 atoms, 25 k-points) to 15 s (60 atoms, 20 k-points) on 16 vCPUs (AMD EPYC), summing to 59 s.", "r²SCAN single point, 4 runs (cell with vacuum): from 9 s (24 atoms, 9 k-points) to 17 s (48 atoms, 4 k-points) on 4 vCPUs (AMD EPYC), summing to 52 s.", "r²SCAN single point with band energies, 4 runs (cell with vacuum): from 12 s (36 atoms, 25 k-points, bands at 38 k-points) to 30 s (72 atoms, 12 k-points, bands at 20 k-points) on 16 vCPUs (AMD EPYC), summing to 87 s.", "r²SCAN single point with band energies, 2 runs (12 atoms, bands at 1 k-point): 5 s (4×4×4 k-mesh) and 6 s (75 k-points) on 4 vCPUs (AMD EPYC).", "HSE06 single point with band energies (12 atoms, 4×4×4 k-mesh, bands at 5 k-points): 17 s on 16 vCPUs (AMD EPYC).", "HSE06 single point, 4 runs (cell with vacuum): from 12 s (24 atoms, 9 k-points) to 22 s (48 atoms, 4 k-points) on 16 vCPUs (AMD EPYC), summing to 73 s.", "Together these used 5.6 vCPU-hours.", "These runs were for 4 cuts of its faces together."]}}